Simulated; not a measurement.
{"formula": "Ca0.625Sr0.375SnO3", "space_group": "Pnma", "property": "random alloy", "of": {"alloy": "Ca1-xSrxSnO3", "x": 0.375}, "method": {"name": "r²SCAN on a special quasirandom cell of 120 atoms, at 0 K and without the entropy of mixing; the gap is HSE06's without spin–orbit coupling, self-consistent on one k-point, plus what a dense mesh adds in the end members, and with degenerate band edges averaged", "program": "The DFT code, and icet 4.0 for the arrangement", "known_error": "In our tests on 31 oxides and halides of Zn, Cd, Ga, In, Ge, Sn or Sb, HSE06's gap was nearly always narrower than the measured one, by 0.55 eV on average; in 15 alloys, mostly of tetrahedral semiconductors, its bowing was 0.2 eV off on average."}, "notes": ["The distances are means over each shared site's 8 nearest atoms.", "Coordinates of k are in the reciprocal axes of the conventional cell."], "values": {"band_gap_eV": 3.9, "band_gap_with_spin_orbit_eV": 3.9, "gap_type": "indirect", "valence_top_at": "zone-boundary point k = (0.5, 0, 0.5)", "conduction_bottom_at": "Γ", "least_direct_gap_eV": 4.12, "bowing_at_this_x_eV": 0.17, "end_members_gaps_in_this_structure_eV": {"CaSnO3": 4.19, "SrSnO3": 3.53}, "mixing_energy_meV_per_atom": 10.4, "interaction_parameter_eV_per_shared_site": 0.222, "formation_energy_eV_per_atom": -2.483, "density_g_per_cm3": 5.86, "volume_Å3_per_atom": 12.73, "volume_above_vegards_law_percent": 0.2, "mean_nearest_neighbour_distances_Å": {"Ca–O": 2.56, "Sr–O": 2.63}}, "structure": {"cell": {"a": 5.706, "b": 7.971, "c": 5.596}, "sites": [[{"Ca": 0.625, "Sr": 0.375}, "4c", 0.0447, 0.25, 0.4886], ["Sn", "4a", 0, 0, 0], ["O", "4c", 0.4705, 0.25, 0.5906], ["O", "8d", 0.207, 0.5479, 0.7049]], "relaxed_in": "r²SCAN", "starting_structure": "one between the relaxed CaSnO3 and SrSnO3, both begun in the structure of CaSnO3, which is a measured one from the Crystallography Open Database"}, "ground_state": {"method": "r²SCAN", "program": "dft", "energy_above_hull_meV_per_atom": 10}, "notes_on_the_results": {"notes": ["The structure is the supercell's average, in CaSnO3's symmetry, and the atoms lie up to 0.13 Å from its sites. A learned potential took the relaxation's first steps, and DFT finished it.", "The formation energy is relative to fcc Ca, fcc Sr (ferromagnetic in r²SCAN, unlike the real metal; the moments lower that metal by about 8 meV per Sr atom), grey Sn and O₂ molecules."]}, "run_times": {"this_property": ["r²SCAN single point, 3 runs (20 atoms): from 10 s (36 k-points, spin-polarised) to 52 s (150 k-points) on 4 vCPUs, summing to 72 s.", "r²SCAN relaxation (20 atoms, 36 k-points, 5 steps): 17 s on 4 vCPUs (Intel Xeon).", "r²SCAN single point with band energies (20 atoms, 36 k-points, bands at 71 k-points): 7 s on 16 vCPUs (AMD EPYC).", "r²SCAN single point with band energies (20 atoms, 36 k-points, bands at 8 k-points): 17 s on 4 vCPUs (Intel Xeon).", "r²SCAN+SOC single point with band energies (20 atoms, 24 k-points, bands at 13 k-points): 12 s on 16 vCPUs (AMD EPYC).", "The learned potential PET-MAD, first guess at the structure, which DFT may not use (20 atoms): 12 s on 4 vCPUs (Intel Xeon).", "r²SCAN single point, 5 runs (20 atoms): from 9 s (48 k-points) to 23 s (36 k-points, spin-polarised) on 4 vCPUs, summing to 82 s.", "r²SCAN relaxation, 2 runs (20 atoms): 14 s (24 k-points, 5 steps) and 21 s (36 k-points, 4 steps) on 4 vCPUs (AMD EPYC).", "r²SCAN relaxation (120 atoms, 2×2×2 k-mesh, 4 steps): 65 s on 16 vCPUs (AMD EPYC).", "r²SCAN single point with band energies, 2 runs: 12 s (20 atoms, 36 k-points, bands at 72 k-points) and 30 s (120 atoms, 1 k-point, bands at 4 k-points) on 16 vCPUs (AMD EPYC).", "r²SCAN single point with band energies, 3 runs (20 atoms): from 5 s (6 k-points, bands at 4 k-points) to 13 s (36 k-points, bands at 18 k-points) on 4 vCPUs (AMD EPYC), summing to 26 s.", "The learned potential PET-MAD, relaxations of the shaken end members, with the choice of their supercell (120 atoms): 46 s on 4 vCPUs (Intel Xeon).", "HSE06 single point with band energies, 4 runs (20 atoms, bands at 4 k-points): from 12 s (24 k-points) to 37 s (6 k-points) on 16 vCPUs (AMD EPYC), summing to 96 s.", "icet and the learned potential PET-MAD, search for a special quasirandom structure, and its relaxation to start DFT from (120 atoms): 31 s on 4 vCPUs (Intel Xeon).", "r²SCAN+SOC single point with band energies, 2 runs (20 atoms, 6 k-points, bands at 4 k-points): 13 to 20 s each on 4 vCPUs (AMD EPYC).", "HSE06 single point with unfolded bands (120 atoms, 1 k-point, bands at 4 k-points): 52 min on 16 vCPUs (AMD EPYC).", "Together these used 15 vCPU-hours.", "Of these, the runs added for a random alloy's supercell (methods run: r²SCAN, a learned potential, HSE06, r²SCAN+SOC) used 15 vCPU-hours.", "A calculation may also rest on runs that weren't added for it.", "Its runs, timed or not, include those on its pure end members."]}}